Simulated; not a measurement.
{"formula": "Ag2HfSn", "space_group": "P4/mmm", "property": "Mössbauer parameters", "of": {"nucleus": "119Sn"}, "method": {"name": "r²SCAN", "program": "dft", "known_error": "In our tests its isomer shifts missed 27 measured ones by 0.12 mm/s on average, and its splittings were typically a quarter off, and too large for tin(II)."}, "notes": ["The parameters are for atoms at rest. Velocities are for the γ ray of 23.87 keV. The splitting has the sign of eQVzz, for the excited level's tabulated quadrupole moment Q of −132 mb (Stone, IAEA, INDC(NDS)-0833, 2021).", "The isomer shift is against CaSnO₃ or SnO₂, from the density at the nucleus by a straight line that is fitted to the measured shifts of 27 sites. How well it ranks similar crystals hasn't been tested.", "Spin–orbit coupling is left out, which can move the gradients at and beside Hf and Sn. In our tests it moved some heavy elements' by next to nothing, and Bi's in Bi₂Se₃ by over half."], "structure": {"cell": {"a": 4.126, "c": 4.624}, "sites": [["Ag", "2e", 0, 0.5, 0.5], ["Hf", "1a", 0, 0, 0], ["Sn", "1c", 0.5, 0.5, 0]], "relaxed_in": "r²SCAN", "starting_structure": "a calculated one from the Alexandria database"}, "values": {"sites": {"Sn": {"isomer_shift_mm_per_s": 1.85, "quadrupole_splitting_mm_per_s": -2.3, "Vzz_1e21_V_per_m2": 27.7, "asymmetry": 0, "Vzz_axis": "along c"}}}, "ground_state": {"method": "r²SCAN", "program": "dft", "energy_above_hull_meV_per_atom": 106, "magnetic_order": "none"}, "notes_on_the_results": {"notes": ["By Löwdin's projections, Sn's valence shell holds 1.42 s and 3.18 p electrons, of which the p orbital along the axis of Vzz holds 0.93 electrons, and the two across it 1.12 each on average. These counts move charge from anions to cations, so they compare only between sites with like neighbours, and to about 0.03 electron. In our tests an imbalance of under 0.2 electron followed the gradient poorly. In a few test crystals an s electron was worth about +3.6 mm/s of shift, and a p electron −0.4."]}, "run_times": {"this_property": ["r²SCAN single point with electric field gradients (4 atoms, 12,274 k-points): 52 s on 16 vCPUs (Intel Xeon).", "r²SCAN single point with electric field gradients (4 atoms, 4,704 k-points): 32 s on 4 vCPUs (Intel Xeon).", "r²SCAN single point (4 atoms, 2,560 k-points): 47 s on 4 vCPUs (Intel Xeon).", "Together these used 19 vCPU-minutes."]}}